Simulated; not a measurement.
{"formula": "La2NiRh4P3", "space_group": "P-4m2", "property": "electric field gradients and quadrupole couplings", "method": {"name": "r²SCAN", "program": "our DFT code", "known_error": "In our tests on 74 crystals, none a known magnet or with a U, 83 quadrupole couplings lay typically 10% from the measured ones, but small ones can be far off, and in four salts with nearly degenerate d orbitals Fe's Mössbauer splittings were mostly 1.6 to 3 times too large."}, "notes": ["The gradients are for atoms at rest. Vzz is the tensor's principal value of largest size. A coupling is the size of eQVzz/h, for the isotope's tabulated quadrupole moment Q (Stone, IAEA, INDC(NDS)-0833, 2021). A site's number counts its element's sites in the structure's order.", "The gradient at Ni is less sure than the known error says. In our repeats of gradients over 0.3 × 10²¹ V/m² that passed our other checks, our DFT code's and VASP's sizes differed by over a quarter at 17 of 48 sites of Ni and 12 of 44 of Ir, against 4% of all others.", "The gradients are those of the magnetic state, whose order, uneven filling of the orbitals or slight distortion can give a site a gradient or an asymmetry that the structure's symmetry forbids. Where it makes a site's atoms differ, the largest is given. An NQR line leaves out the hyperfine field of that order, which would split it.", "The remaining notes are on the crystal's structure and ground state.", "r²SCAN can give a metal moments that are too large, or that the real one lacks, and can choose the wrong order."], "caution": "The crystal's structure or ground state is in some doubt; see the notes after the results.", "structure": {"cell": {"a": 4.15, "c": 9.771}, "sites": [["La", "2g", 0, 0.5, 0.2415], ["Ni", "1a", 0, 0, 0], ["Rh", "1c", 0.5, 0.5, 0.5], ["Rh", "1d", 0, 0, 0.5], ["Rh", "2g", 0, 0.5, 0.8756], ["P", "1b", 0.5, 0.5, 0], ["P", "2g", 0, 0.5, 0.6353]], "relaxed_in": "r²SCAN", "starting_structure": "a calculated one from the Alexandria database"}, "values": {"sites": {"La": {"Vzz_1e21_V_per_m2": -0.51, "asymmetry": 0.66, "Vzz_axis": "at right angles to c", "isotope": "139La", "quadrupole_coupling_size_MHz": 2.52, "highest_NQR_line_MHz": 0.516}, "Ni": {"Vzz_1e21_V_per_m2": 1.79, "asymmetry": 0.0, "isotope": "61Ni", "quadrupole_coupling_size_MHz": 7.03, "highest_NQR_line_MHz": 3.51}, "Rh1": {"Vzz_1e21_V_per_m2": -3.7, "asymmetry": 0.0}, "Rh2": {"Vzz_1e21_V_per_m2": -1.81, "asymmetry": 0.0}, "Rh3": {"Vzz_1e21_V_per_m2": 10.1, "asymmetry": 0.36}, "P1": {"Vzz_1e21_V_per_m2": -0.78, "asymmetry": 0.0}, "P2": {"Vzz_1e21_V_per_m2": -1.94, "asymmetry": 0.32}}}, "ground_state": {"method": "r²SCAN", "program": "our DFT code", "energy_above_hull_meV_per_atom": 66, "magnetic_order": "ferromagnetic", "kind_of_order_is_decided_in_this_method": false}, "notes_on_the_results": {"notes": ["At Ni, Rh1, Rh2, Rh3, P1 and P2, a coarser mesh of k-points may change the gradient by up to a quarter, or by 0.04 × 10²¹ V/m² where it is small.", "The remaining notes are on the crystal's structure and ground state.", "The magnetic order is undecided, since the lowest states are too close to rank with confidence."]}, "run_times": {"this_property": ["Our DFT code, r²SCAN single point with electric field gradients, 2 runs (10 atoms, spin-polarised): 77 s (1,152 k-points) and 91 s (2,352 k-points) on 16 vCPUs (AMD EPYC)."]}}